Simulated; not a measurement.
{"formula": "K2Fe2O(C2O4)2Cl2·4H2O", "space_group": "Fdd2", "property": "magnetocrystalline anisotropy and orbital moments", "method": {"name": "r²SCAN with spin–orbit coupling, in the projected form, by second variation, without the spins' canting", "program": "dft", "known_error": "On insulators with first-row d³ or high-spin d⁵ ions in our tests, it missed the measured anisotropy by up to 0.35 meV per magnetic atom. On eight of those in the DFT code, second variation missed by up to 0.13 meV, which was half of that crystal's measured value, and gave the wrong sign for one with a tiny anisotropy. r²SCAN has no unique form for spins that can tilt. On 60 random magnets with small cells, in the DFT code but with older PAW data and coarser k-meshes, the spin–orbit part in its multicollinear form, which we trust less, differed from the projected form's by a median of 21%, and had the other sign for 6."}, "notes": ["The anisotropy is for 0 K, and includes the dipolar energy. We haven't tested the orbital moments against measurements.", "An element's sites are numbered as they come in the structure.", "The remaining notes are on the crystal's structure and ground state.", "In our tests on oxides, the gap in r²SCAN with a U missed measured ones by 0.5 eV on average, and was about as often too wide as too narrow.", "r²SCAN+U+rVV10 can choose the wrong magnetic order, or give one to a crystal that really has none."], "caution": "Some of these results are doubtful; see the notes after them.", "values": {"anisotropy_constant_MJ_per_m3": 0.028, "anisotropy_energy_meV_per_magnetic_atom": 0.033, "easy_axis": "c", "hard_axis": "b", "direction_is_clear_of_the_known_error": false, "orbital_moments_μB": {"spins along c": {"Fe": 0.018, "Cl": 0.002}, "spins along a": {"Fe": 0.018, "Cl": 0.002}}}, "structure": {"cell": {"a": 15.082, "b": 23.925, "c": 8.35}, "sites": [["K", "16b", 0.0238, 0.0788, 0], ["Fe", "16b", 0.0703, 0.4462, 0.893], ["H", "16b", 0.0233, 0.3027, 0.3624], ["H", "16b", 0.083, 0.2302, 0.1727], ["H", "16b", 0.1182, 0.491, 0.2637], ["H", "16b", 0.0812, 0.3042, 0.5124], ["C", "16b", 0.0458, 0.11, 0.6023], ["C", "16b", 0.059, 0.1383, 0.4389], ["O", "8a", 0, 0, 0.3078], ["O", "16b", 0.0102, 0.4289, 0.108], ["O", "16b", 0.0152, 0.1193, 0.3242], ["O", "16b", 0.0666, 0.3258, 0.4177], ["O", "16b", 0.0918, 0.128, 0.7155], ["O", "16b", 0.1092, 0.4883, 0.3782], ["O", "16b", 0.1131, 0.1783, 0.4334], ["Cl", "16b", 0.0721, 0.2574, 0.7545]], "relaxed_in": "r²SCAN+U+rVV10 (U = 2.5 eV on Fe)", "starting_structure": "a measured one from the Crystallography Open Database"}, "ground_state": {"method": "r²SCAN+U+rVV10", "program": "dft", "energy_above_hull_meV_per_atom": 72, "magnetic_order": "antiferromagnetic"}, "notes_on_the_results": {"notes": ["In the calculated order, spins are opposed in all of the Fe–Fe pairs at 3.33 Å. The real crystal's pattern can be another.", "Spin–orbit coupling is added to the collinear state by second variation. In r²SCAN the spin moments within atomic spheres are Fe ±3.63, O2 ±0.06, O3 ±0.05, O7 ±0.05, Cl ±0.08 μB. This calculation leaves out the U, so its moments and gap differ from the ground state's. Without spin–orbit coupling, and on a rough k-mesh, the gap is about 1.9 eV.", "The easiest direction comes out as c. Spins along a cost 0.0332 meV per magnetic atom more, and along b, the hardest, 0.0578. The barrier between the first two is K = 0.0283 MJ/m³. K is less than semilocal functionals usually miss by in an insulator, so which direction is easier isn't settled.", "In meV per magnetic atom, the energy along a less that along c is made of +0.0086 from spin–orbit coupling in second variation and +0.0247 from the dipolar fields between the atoms (without a sample's shape). Half the change in each element's spin–orbit energy is K +0.0001, Fe −0.0051, H +0.0000, C −0.0002, O −0.0027, Cl +0.0162. That splits what two elements cause together equally between them, and would add up to the first part if second order were exact.", "Orbital moments are means over a site's atoms, projected on orthogonalised (Löwdin) atomic orbitals, in second variation, and positive where parallel to the atom's spin.", "The dipolar part is summed over the spin density of the run without spin–orbit coupling. It leaves out each atom's field on itself, taking an atom to be all the points that lie nearest to it. With touching spheres as the atoms, it would be +0.0265 meV per magnetic atom, in place of +0.0247.", "In its projected form, r²SCAN sees the spin density only along the direction that is being tested, so a tilt of the spins away from that direction has no exchange field. Symmetry lets the spins cant when they lie along some of these directions. The projected form leaves out the energy of that canting, which can exceed the whole anisotropy, and reverse its sign. Second variation in the multicollinear form, which includes canting but can also give an ion a false anisotropy, above all one of spin ½, would make the whole energy along a less that along c −0.0158 meV per magnetic atom, in place of +0.0332, and a the easiest direction.", "The finest k-mesh has 96 points, with a smearing of 0.05 eV. The directions are compared by their free energies at that smearing. The PAW data and the cutoff, of 594 eV, are the defaults of the DFT code."]}, "run_times": {"this_property": ["r²SCAN single point (62 atoms, 12 k-points, spin-polarised): 2.2 min on 8 vCPUs (Intel Xeon).", "NumPy and SciPy, dipolar sum over the spin density: 2.2 min on 8 vCPUs (Intel Xeon).", "r²SCAN single point with force-theorem magnetic anisotropy, continued from the converged state, 3 runs (62 atoms, 12 k-points, spin-polarised): from 3.0 min to 14 min (96-point k-mesh for the non-self-consistent bands) on 8 vCPUs (Intel Xeon), summing to 28 min.", "Together these used 4.3 vCPU-hours."]}}